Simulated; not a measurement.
{"formula": "Li9Al4Sn5", "space_group": "P-3m1", "property": "surface energy and work function", "of": {"face": "(0 0 0 1)", "terminations": ["half a plane of Li, with Li at 1.32 Å and Sn at 2.29 Å beneath it as cut", "half a plane of Li, with Sn at 1.29 Å beneath it as cut"]}, "method": {"name": "r²SCAN on a slab", "program": "dft", "known_error": "In our r²SCAN tests, work functions were 0.2 eV too low on average and up to 0.7 (37 faces of 16 crystals), and five elements' mean surface energies within 21% of measurement; compounds' are untested."}, "notes": ["The surface stress is rough: in our test on one face of a metal, it went from 0.8 to 1.9 N/m with the mesh and the thickness.", "The cut leaves half of one plane on each side, and a face that ends in a whole plane can have very different values.", "The cut breaks 16.0 Li–Al (3.20 to 3.33 Å), 16.0 Li–Sn (2.98 to 3.53 Å), 10.7 Li–Li (2.99 to 3.02 Å) and 5.3 Sn–Sn (3.58 Å) bonds per nm², for the two new faces together.", "The slab's two sides differ, so its energy and stress are their means, and any pair of numbers is in the order of the terminations.", "The slab is bare and stoichiometric. A learned potential (PET-OMat) chose its cut and starting positions, from which r²SCAN relaxed it, with its middle held. A reconstruction may have been missed, and no other thickness was tried.", "The values leave out spin–orbit coupling."], "caution": "Some of these results are doubtful; see the notes after them.", "structure": {"cell": {"a": 4.646, "c": 18.578}, "sites": [["Li", "1a", 0, 0, 0], ["Li", "2c", 0, 0, 0.1627], ["Li", "2d", "1/3", "2/3", 0.2334], ["Li", "2d", "1/3", "2/3", 0.4112], ["Li", "2d", "1/3", "2/3", 0.5548], ["Al", "2c", 0, 0, 0.3421], ["Al", "2d", "1/3", "2/3", 0.0612], ["Sn", "1b", 0, 0, 0.5], ["Sn", "2d", "1/3", "2/3", 0.7142], ["Sn", "2d", "1/3", "2/3", 0.9067]], "relaxed_in": "r²SCAN", "starting_structure": "a calculated one from the Open Quantum Materials Database", "slab": {"atoms": 36, "thickness_A": 18.6, "surface_cell": {"a": 4.65, "b": 8.05, "gamma": 90.0}}}, "values": {"mean_surface_energy_J_per_m2": null, "work_function_eV": [2.6, 3.48], "mean_tensile_surface_stress_averaged_over_directions_N_per_m": 1.2, "outer_atoms_move_out_from_slab_middle_A": [{"Li": -0.71}, {"Li": -0.05}]}, "ground_state": {"method": "r²SCAN", "program": "dft", "energy_above_hull_meV_per_atom": 112, "magnetic_order": "none"}, "notes_on_the_results": {"notes": ["Relaxed in a learned potential, the crystal would itself distort in this face's cell. That may have lowered the surface energy by up to 0.03 J/m², so it isn't given as a value. The slab's free planes may have distorted too, so its other values are less sure.", "The atoms of so soft a crystal can stay where the learned potential left them, with forces under the limit, so the outer atoms' moves are unsure.", "Another cut of this face gives 0.18 J/m², as the mean of its two sides."]}, "run_times": {"this_property": ["The learned potential PET-OMat, first guess at the structure, which DFT may not use (18 atoms): 10 s on 4 vCPUs (Intel Xeon).", "The learned potential PET-OMat, screening and relaxations of candidate slabs, 4 runs: from 2.7 min (at most 112 atoms, 1 face) to 10 min (at most 112 atoms, 13 faces) on 16 vCPUs (AMD EPYC), summing to 19 min.", "r²SCAN relaxation in a fixed cell, 6 runs (cell with vacuum): from 21 s (18 atoms, 64 k-points, 5 steps) to 8.2 min (108 atoms, 8 k-points, 11 steps) on 16 vCPUs, summing to 18 min.", "r²SCAN single point, 11 runs: from 13 s (18 atoms, 144 k-points, cell with vacuum) to 3.2 min (108 atoms, 18 k-points, cell with vacuum) on 16 vCPUs, summing to 13 min.", "Together these used 14 vCPU-hours.", "These runs were for 6 cuts of its faces together."]}}